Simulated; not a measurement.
{"material": "amorphous SiO₂/largely crystalline HfO₂ with an oxide layer of 50% Dy and 50% La", "family": "dipole layers between amorphous silica and largely crystalline hafnia", "design": {"dopant": "La", "codopant": "Dy", "share": 50}, "added_cations_1e14_per_cm2": {"Dy": 3.63, "La": 3.63}, "method": "Learned potentials made this structure. NEP89 quenched the two films, and PET-MAD relaxed them, and then, with every mass set to 25 u, melted the middle of the stack at 5000 K, held it at 3200 K for 4.5 ps, cooled it to 1400 K in 9 ps and then to 100 K, and relaxed it. r²SCAN in our DFT code at 500 eV (PAW, Γ point, dipole correction) then relaxed it for up to 12 steps, towards 0.12 eV/Å. Atoms tagged 0 stayed where the potentials put them, and those tagged 2 moved as one body. The undoped stacks' and crystalline oxides' values were calculated beforehand in our DFT code, with the same PAW files. A threshold shift is the vacuum step of a blank, which is the same stack with a layer of HfO₂, less this stack's. The learned potential is poor for open 4f shells, so it melted Y in place of Dy, and only the DFT relaxation tells the two apart. There Dy is trivalent, with its 4f electrons held in the core, so their levels are left out of the gap.", "check_against_measurements": "This method missed its check: for six elements, differences between mean shifts were 0.32 V off, where 0.25 was allowed and predicting no change gives 0.44. That supports a large change's direction, and not its size. The other quantities are unchecked. Measured with Dy alone, in other stacks: about −0.25 V from a 1 nm cap, of which an unknown share reached the interface (Van Elshocht et al., Journal of Vacuum Science and Technology B 27, 209, 2009).", "limits": "There is no silicon channel, gate metal or fixed charge, and the layer was put at the interface by hand. The potentials have no explicit long-range electrostatics. PET-MAD's energies favour large dipoles more than r²SCAN's do, so it probably exaggerates differences between layers. The slab's free faces can set its gap. The melt's height is fixed by an assumed volume for each oxide, which the added thickness mostly repeats.", "note": "This is one small glass. Its step scatters from glass to glass by 0.6 to 1.2 V, depending on the layer, so only the mean of many is a prediction. A state's shares are as our DFT code divides it among the atoms, and another division would give other shares.", "caution": "Some of these results are doubtful; see the notes after them.", "zero_of_the_shifts": "The blank only adds HfO₂ to HfO₂, which should shift nothing, yet its vacuum step lies 0.26 ± 0.05 V from that of the stack with no layer, for an unknown cause. So the zero of these shifts is unsure by about that much, and those from the blank were mostly more negative than the measured ones.", "threshold_shift_of_all_cells_V": {"mean": -0.479, "standard_error": 0.073, "cells": 128, "mean_from_the_stack_with_no_layer": -0.215}, "r2SCAN": {"vacuum_step_hafnia_less_silica_eV": 0.348, "slab_gap_eV": 3.416, "highest_filled_state_shares": {"O": 0.94, "Si": 0.0, "Hf": 0.06, "La": 0.0, "Dy": 0.0}, "lowest_empty_state_shares": {"O": 0.67, "Si": 0.29, "Hf": 0.0, "La": 0.02, "Dy": 0.01}, "threshold_shift_V": -2.352, "largest_force_left_eV_per_angstrom": 0.108, "dopants": {"Dy": {"effective_coordination_number": 5.17, "oxygen_bond_angstrom": 2.249, "share_of_its_oxygens_on_Si": 0.6, "share_of_its_oxygens_on_Hf": 0.5}, "La": {"effective_coordination_number": 5.93, "oxygen_bond_angstrom": 2.45, "share_of_its_oxygens_on_Si": 0.52, "share_of_its_oxygens_on_Hf": 0.52}}, "Si_O_Si_bridges": 40, "oxygens_on_one_Si": 16, "O_O_bonds": 0}, "structure_from_the_learned_potentials": {"cell_angstrom": [10.5, 10.5, 30.0], "elements": "O O Si O Si Si Si O O O O Si O O O O O O O Si O Si O Si O Si Si O O Si O Si O O O O O Si O O Si O Si Si O O Si O O O O Si Si O O O Si O Si O O O O O O O O Si O Si Si O Hf O O Hf O Hf O O Hf O Hf O O O O O Hf Hf O O Hf O O O O Hf O O Hf O O O O O O O Hf Hf O O O O Hf O Hf O Hf Hf O O Hf Hf Hf O O Hf O O Hf O Hf O O O O Hf O Hf O O O O La O O Dy O O La O O La Dy Dy O La O Dy O O O O", "tags": "01110001101101101001010101101101101111000100010111111011000110001001110122111111122221211221121121211211112212212122222112221121222221112211212111111111111111111111", "positions_angstrom": [[1.367, 3.552, 9.353], [3.132, 2.69, 14.57], [7.062, 4.631, 9.794], [10.423, 9.52, 14.441], [2.68, 0.043, 7.558], [1.785, 3.06, 7.856], [7.221, 2.867, 6.241], [2.622, 7.133, 12.83], [8.91, 9.541, 11.425], [1.906, 1.447, 7.79], [7.072, 7.904, 11.162], [3.428, 8.553, 12.697], [5.672, 4.278, 8.945], [8.746, 7.873, 16.591], [7.048, 6.828, 13.5], [3.459, 10.0, 8.904], [2.51, 2.754, 11.866], [0.466, 3.497, 6.931], [2.461, 7.602, 8.883], [10.459, 2.593, 17.67], [6.526, 1.433, 5.84], [2.405, 6.254, 16.84], [8.234, 2.994, 7.594], [7.367, 9.48, 10.898], [9.153, 5.465, 6.864], [7.477, 6.526, 11.984], [6.558, 1.402, 12.745], [6.089, 9.77, 7.074], [6.466, 0.016, 11.785], [2.328, 5.59, 12.615], [8.081, 5.749, 9.182], [10.222, 10.213, 10.709], [0.996, 5.198, 13.495], [5.876, 3.805, 6.454], [0.803, 1.361, 13.96], [4.647, 8.5, 13.73], [6.655, 5.324, 11.232], [1.402, 3.598, 10.956], [10.291, 7.312, 8.177], [7.688, 7.738, 7.652], [4.943, 3.433, 7.765], [6.834, 0.974, 14.25], [8.811, 6.591, 7.984], [9.366, 3.856, 6.711], [3.839, 0.305, 6.41], [3.745, 8.628, 11.087], [5.399, 0.698, 6.806], [10.376, 3.267, 11.494], [9.635, 1.165, 10.225], [2.233, 7.615, 15.978], [2.49, 9.685, 13.532], [9.855, 5.719, 13.49], [8.998, 2.474, 11.01], [5.242, 8.067, 8.864], [8.016, 3.361, 10.101], [1.382, 2.74, 16.863], [3.756, 8.474, 9.435], [8.5, 3.417, 5.322], [6.584, 8.789, 8.242], [5.134, 2.325, 12.656], [9.293, 4.406, 14.256], [1.533, 9.385, 7.261], [3.312, 3.668, 7.554], [7.314, 9.8, 9.29], [4.538, 0.792, 16.458], [0.505, 9.265, 9.654], [5.182, 1.82, 7.997], [0.947, 10.362, 13.506], [7.977, 2.075, 12.219], [3.664, 2.997, 13.075], [1.046, 8.33, 8.44], [0.759, 10.338, 11.902], [8.52, 9.502, 23.144], [5.022, 0.437, 24.671], [10.248, 3.746, 18.895], [10.185, 2.361, 20.624], [1.529, 1.416, 20.608], [3.294, 7.86, 20.528], [3.666, 4.712, 13.046], [5.044, 9.261, 21.062], [8.512, 5.323, 19.725], [10.267, 5.37, 22.862], [1.515, 4.251, 23.148], [3.27, 0.114, 22.859], [3.268, 5.361, 22.853], [8.434, 6.668, 21.114], [10.27, 0.119, 22.851], [6.408, 1.373, 18.735], [3.515, 2.473, 16.925], [6.77, 6.837, 24.244], [1.518, 0.436, 24.672], [7.197, 9.839, 16.243], [4.981, 0.076, 19.414], [1.515, 2.878, 24.622], [3.027, 3.884, 18.786], [1.798, 10.207, 16.967], [5.015, 2.879, 24.626], [1.402, 5.247, 19.307], [3.267, 2.835, 22.666], [9.358, 2.848, 16.517], [6.778, 2.528, 20.456], [8.517, 5.69, 24.678], [6.422, 9.165, 18.937], [1.513, 3.996, 20.958], [2.826, 6.555, 18.429], [8.477, 1.467, 20.655], [10.268, 8.093, 22.665], [6.769, 8.091, 22.661], [6.805, 7.962, 20.58], [10.269, 6.84, 24.25], [5.019, 5.688, 24.667], [1.46, 9.257, 20.967], [10.27, 2.843, 22.664], [7.121, 3.994, 19.022], [3.27, 6.834, 24.241], [3.269, 8.087, 22.657], [10.27, 1.586, 24.246], [6.771, 0.118, 22.854], [6.77, 1.584, 24.249], [3.274, 2.695, 20.507], [10.123, 6.346, 19.13], [8.52, 0.436, 24.672], [1.519, 9.501, 23.143], [3.269, 1.584, 24.25], [10.23, 7.994, 20.536], [4.976, 6.811, 20.33], [8.518, 8.131, 24.617], [1.581, 10.431, 19.085], [5.018, 8.129, 24.615], [8.521, 2.878, 24.619], [5.018, 4.246, 23.147], [6.77, 5.366, 22.856], [8.519, 4.253, 23.149], [6.699, 6.06, 16.395], [1.85, 5.163, 11.146], [1.6, 6.702, 20.688], [1.521, 8.13, 24.616], [5.02, 9.5, 23.143], [4.968, 1.426, 20.868], [6.838, 8.115, 17.289], [1.521, 5.689, 24.673], [8.551, 9.133, 20.964], [6.764, 2.839, 22.668], [4.977, 3.933, 20.852], [5.097, 6.29, 14.797], [3.343, 9.288, 19.083], [7.225, 6.728, 18.869], [6.646, 1.485, 16.527], [3.523, 5.259, 16.253], [0.942, 5.554, 17.008], [8.122, 9.026, 14.345], [9.097, 6.103, 12.076], [5.271, 3.288, 16.852], [5.134, 5.181, 18.522], [0.339, 8.627, 16.572], [3.576, 9.472, 15.792], [10.447, 1.286, 18.6], [8.882, 5.508, 16.361], [8.652, 3.913, 21.102], [0.653, 3.18, 14.819], [3.374, 1.382, 18.767], [9.759, 6.928, 14.519], [5.003, 8.001, 16.488], [0.181, 8.969, 18.772]]}, "structure_after_r2SCAN": {"cell_angstrom": [10.5, 10.5, 30.0], "elements": "O O Si O Si Si Si O O O O Si O O O O O O O Si O Si O Si O Si Si O O Si O Si O O O O O Si O O Si O Si Si O O Si O O O O Si Si O O O Si O Si O O O O O O O O Si O Si Si O Hf O O Hf O Hf O O Hf O Hf O O O O O Hf Hf O O Hf O O O O Hf O O Hf O O O O O O O Hf Hf O O O O Hf O Hf O Hf Hf O O Hf Hf Hf O O Hf O O Hf O Hf O O O O Hf O Hf O O O O La O O Dy O O La O O La Dy Dy O La O Dy O O O O", "tags": "01110001101101101001010101101101101111000100010111111011000110001001110122111111122221211221121121211211112212212122222112221121222221112211212111111111111111111111", "positions_angstrom": [[1.367, 3.552, 9.353], [3.201, 2.592, 14.476], [7.077, 4.617, 9.796], [10.509, 9.47, 14.393], [2.68, 0.043, 7.558], [1.785, 3.06, 7.856], [7.221, 2.867, 6.241], [2.684, 7.09, 12.751], [8.938, 9.568, 11.42], [1.906, 1.447, 7.79], [7.158, 7.866, 11.12], [3.483, 8.514, 12.678], [5.672, 4.278, 8.945], [8.803, 7.715, 16.482], [7.142, 6.797, 13.469], [3.459, 10.0, 8.904], [2.556, 2.709, 11.79], [0.466, 3.497, 6.931], [2.461, 7.602, 8.883], [10.542, 2.315, 17.529], [6.526, 1.433, 5.84], [2.467, 5.956, 16.625], [8.234, 2.994, 7.594], [7.403, 9.453, 10.888], [9.153, 5.465, 6.864], [7.556, 6.493, 11.956], [6.603, 1.356, 12.697], [6.089, 9.77, 7.074], [6.475, -0.031, 11.752], [2.407, 5.55, 12.554], [8.081, 5.749, 9.182], [10.262, 10.225, 10.718], [1.082, 5.136, 13.419], [5.876, 3.805, 6.454], [0.852, 1.349, 13.896], [4.708, 8.402, 13.691], [6.688, 5.299, 11.235], [1.43, 3.582, 10.949], [10.291, 7.312, 8.177], [7.688, 7.738, 7.652], [4.943, 3.433, 7.765], [6.925, 0.919, 14.181], [8.811, 6.591, 7.984], [9.366, 3.856, 6.711], [3.839, 0.305, 6.41], [3.782, 8.636, 11.068], [5.399, 0.698, 6.806], [10.402, 3.272, 11.479], [9.7, 1.174, 10.199], [2.358, 7.331, 15.77], [2.559, 9.64, 13.51], [9.949, 5.674, 13.425], [9.04, 2.471, 10.984], [5.242, 8.067, 8.864], [8.056, 3.362, 10.069], [1.477, 2.465, 16.758], [3.756, 8.474, 9.435], [8.5, 3.417, 5.322], [6.584, 8.789, 8.242], [5.193, 2.28, 12.577], [9.373, 4.353, 14.158], [1.533, 9.385, 7.261], [3.312, 3.668, 7.554], [7.314, 9.8, 9.29], [4.624, 0.618, 16.296], [0.505, 9.265, 9.654], [5.182, 1.82, 7.997], [1.025, 10.344, 13.489], [8.006, 2.036, 12.153], [3.716, 2.93, 12.996], [1.046, 8.33, 8.44], [0.827, 10.299, 11.881], [8.637, 9.2, 22.973], [5.139, 0.135, 24.5], [10.371, 3.454, 18.757], [10.274, 2.051, 20.47], [1.627, 1.127, 20.417], [3.395, 7.598, 20.368], [3.731, 4.645, 12.96], [5.14, 8.968, 20.895], [8.626, 5.038, 19.577], [10.384, 5.068, 22.691], [1.632, 3.948, 22.977], [3.387, -0.188, 22.688], [3.385, 5.059, 22.682], [8.546, 6.365, 20.965], [10.387, -0.183, 22.68], [6.496, 1.102, 18.603], [3.603, 2.288, 16.794], [6.887, 6.535, 24.073], [1.635, 0.134, 24.501], [7.144, 9.626, 16.103], [5.076, -0.19, 19.279], [1.632, 2.576, 24.451], [3.142, 3.608, 18.615], [1.877, 9.936, 16.804], [5.132, 2.577, 24.455], [1.515, 4.944, 19.159], [3.384, 2.533, 22.495], [9.47, 2.663, 16.368], [6.886, 2.251, 20.296], [8.634, 5.387, 24.507], [6.543, 8.919, 18.814], [1.647, 3.709, 20.794], [2.856, 6.253, 18.208], [8.57, 1.166, 20.497], [10.385, 7.79, 22.494], [6.886, 7.789, 22.49], [6.924, 7.681, 20.426], [10.386, 6.538, 24.079], [5.136, 5.386, 24.496], [1.576, 8.964, 20.785], [10.387, 2.541, 22.493], [7.251, 3.719, 18.84], [3.387, 6.532, 24.07], [3.386, 7.785, 22.486], [10.387, 1.284, 24.075], [6.888, -0.184, 22.683], [6.887, 1.282, 24.078], [3.384, 2.404, 20.347], [10.235, 6.042, 18.935], [8.637, 0.134, 24.501], [1.636, 9.199, 22.972], [3.386, 1.282, 24.079], [10.352, 7.701, 20.354], [5.069, 6.548, 20.142], [8.635, 7.829, 24.446], [1.675, 10.146, 18.905], [5.135, 7.827, 24.444], [8.638, 2.576, 24.449], [5.135, 3.944, 22.976], [6.887, 5.064, 22.685], [8.636, 3.951, 22.978], [6.762, 5.835, 16.242], [1.914, 5.139, 11.087], [1.716, 6.406, 20.516], [1.638, 7.828, 24.445], [5.137, 9.198, 22.972], [5.071, 1.138, 20.737], [6.907, 7.89, 17.172], [1.638, 5.386, 24.502], [8.676, 8.829, 20.775], [6.881, 2.537, 22.498], [5.095, 3.646, 20.658], [5.148, 6.139, 14.693], [3.454, 9.013, 18.892], [7.353, 6.46, 18.703], [6.723, 1.33, 16.431], [3.59, 4.958, 16.049], [0.996, 5.244, 16.692], [8.198, 8.958, 14.278], [9.171, 6.08, 12.015], [5.376, 3.08, 16.742], [5.247, 4.926, 18.383], [0.45, 8.335, 16.368], [3.689, 9.263, 15.742], [10.5, 0.98, 18.415], [8.941, 5.333, 16.29], [8.765, 3.613, 20.93], [0.767, 3.172, 14.804], [3.486, 1.109, 18.612], [9.914, 6.88, 14.452], [5.05, 7.736, 16.438], [0.316, 8.653, 18.585]]}, "notes_on_the_results": {"known_limit": "Where our DFT code holds a lanthanide's 4f shell in the core, it uses pslibrary's PAW files with an added f projector. That projector was set by agreement with VASP, so a repeat in VASP isn't wholly independent. "}, "run_times": ["melt and quench of 2 cells with the learned potential PET-MAD, 64 runs (164 atoms): 2,774 to 5,912 s each on 4 vCPUs (AMD EPYC, Intel Xeon).", "r²SCAN relaxation in our DFT code, 128 runs (164 atoms): 111 to 2,070 s each on 16 vCPUs (AMD EPYC, Intel Xeon).", "HSE06 single point in our DFT code, 4 runs (164 atoms): 469 to 1,177 s each on 16 vCPUs (AMD EPYC, Intel Xeon)."]}